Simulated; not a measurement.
{"formula": "La4SiTe2S", "space_group": "P2/m", "property": "electric field gradients and quadrupole couplings", "method": {"name": "r²SCAN+rVV10", "program": "dft", "known_error": "In our tests on 74 crystals, 83 quadrupole couplings of various elements lay typically 10% from the measured ones, and within 25% four times in five, though small ones can be far off."}, "notes": ["The gradients are for atoms at rest. Vzz is the tensor's principal value of largest size. A coupling is the size of eQVzz/h, for the isotope's tabulated quadrupole moment Q (Stone, IAEA, INDC(NDS)-0833, 2021). A site's number counts its element's sites in the structure's order.", "Spin–orbit coupling is left out, which can move the gradients at and beside Te. In our tests it moved some heavy elements' by next to nothing, and Bi's in Bi₂Se₃ by over half."], "caution": "Some of these results are doubtful; see the notes after them.", "values": {"sites": {"La1": {"Vzz_1e21_V_per_m2": -5.95, "asymmetry": 0.02, "Vzz_axis": "along its bonds to Si and Te", "isotope": "139La", "quadrupole_coupling_size_MHz": 29.6, "highest_NQR_line_MHz": 6.35}, "La2": {"Vzz_1e21_V_per_m2": 6.0, "asymmetry": 0.15, "Vzz_axis": "along its bonds to S and Te", "isotope": "139La", "quadrupole_coupling_size_MHz": 29.9, "highest_NQR_line_MHz": 6.39}, "Si": {"Vzz_1e21_V_per_m2": 0.34, "asymmetry": 0.58}, "Te1": {"Vzz_1e21_V_per_m2": 2.72, "asymmetry": 0.76}, "Te2": {"Vzz_1e21_V_per_m2": 3.61, "asymmetry": 0.6}, "S": {"Vzz_1e21_V_per_m2": -0.84, "asymmetry": 0.17, "isotope": "33S", "quadrupole_coupling_size_MHz": 1.4, "highest_NQR_line_MHz": 0.704}}}, "structure": {"cell": {"a": 7.552, "b": 4.392, "c": 7.848, "beta": 108.98}, "sites": [["La", "2m", 0.2579, 0, 0.7805], ["La", "2n", 0.2401, 0.5, 0.2218], ["Si", "1a", 0, 0, 0], ["Te", "1f", 0, 0.5, 0.5], ["Te", "1g", 0.5, 0, 0.5], ["S", "1e", 0.5, 0.5, 0]], "relaxed_in": "r²SCAN+rVV10", "starting_structure": "a calculated one from the Alexandria database"}, "ground_state": {"method": "r²SCAN+rVV10", "program": "dft", "energy_above_hull_meV_per_atom": 11, "magnetic_order": "none"}, "notes_on_the_results": {"notes": ["At Si, Te1, Te2 and S, a coarser mesh of k-points may change the gradient by up to a quarter, or by 0.04 × 10²¹ V/m² where it is small."]}, "run_times": {"this_property": ["r²SCAN+rVV10 single point with electric field gradients, 2 runs (8 atoms): 22 s (770 k-points) and 31 s (1,620 k-points) on 16 vCPUs (AMD EPYC)."]}}